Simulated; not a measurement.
{"material": "amorphous SiO₂/largely crystalline HfO₂ with an oxide layer of Sc, at 10.9×10¹⁴ cations/cm²", "family": "thinner and thicker dipole layers between amorphous silica and largely crystalline hafnia", "design": {"dopant": "Sc", "codopant": null, "share": 50, "cations": 12}, "added_cations_1e14_per_cm2": {"Sc": 10.88}, "method": "Learned potentials made this structure. NEP89 quenched the two films, and PET-MAD relaxed them, and then, with every mass set to 25 u, melted the middle of the stack at 5000 K, held it at 3200 K for 4.5 ps, cooled it to 1400 K in 9 ps and then to 100 K, and relaxed it. r²SCAN at 500 eV (PAW, Γ point, dipole correction) then relaxed it for up to 12 steps, towards 0.12 eV/Å. Atoms tagged 0 stayed where the potentials put them, and those tagged 2 moved as one body. The undoped stacks' and crystalline oxides' values were calculated beforehand in the DFT code, with the same PAW files. A threshold shift is the vacuum step of a blank, which is the same stack with a layer of HfO₂, less this stack's. The blank's layer has as many cations as this one. What HSE06 adds to the blank is taken from a blank with eight. No cell was tested for whether bonds still join the silica to the hafnia.", "check_against_measurements": "At this dose the method failed its check. With La, Al and Y, mean shifts from the blank were 0.37 V off, where predicting no shift gives 0.29, though the three came out in the measured order. From the stack with no layer, which wasn't the check's zero, they were 0.20 V off. The measured values were interpolated or scaled from other doses, and the other elements and quantities are unchecked at this one. Measured with Sc alone, in other stacks: −0.05 V for a whole film of its oxide, with fixed charge taken out (Adachi et al., ECS Transactions 11(4), 157, 2007).", "limits": "There is no silicon channel, gate metal or fixed charge, and the layer was put at the interface by hand. The potentials have no explicit long-range electrostatics. PET-MAD's energies favour large dipoles more than r²SCAN's do, so it probably exaggerates differences between layers. The slab's free faces can set its gap. The melt's height is fixed by an assumed volume for each oxide, which the added thickness mostly repeats.", "note": "This is one small glass. Its step scatters from glass to glass by 0.6 to 1.2 V, depending on the layer, so only the mean of many is a prediction. A state's shares are as the DFT code divides it among the atoms, and another division would give other shares.", "zero_of_the_shifts": "The blank only adds HfO₂ to HfO₂, which should shift nothing, yet its vacuum step lies 0.41 ± 0.05 V from that of the stack with no layer, for an unknown cause. So the zero of these shifts is unsure by about that much, and those from the blank were mostly more negative than the measured ones. This layer's mean shift is negative from the blank and positive from the stack with no layer, so the calculation doesn't show which way it moves a threshold.", "threshold_shift_of_all_cells_V": {"mean": -0.152, "standard_error": 0.078, "cells": 127, "mean_from_the_stack_with_no_layer": 0.263}, "r2SCAN": {"vacuum_step_hafnia_less_silica_eV": -0.725, "slab_gap_eV": 3.992, "highest_filled_state_shares": {"O": 0.96, "Si": 0.0, "Hf": 0.04, "Sc": 0.0}, "lowest_empty_state_shares": {"O": 0.2, "Si": 0.02, "Hf": 0.01, "Sc": 0.77}, "threshold_shift_V": -0.421, "largest_force_left_eV_per_angstrom": 0.119, "dopants": {"Sc": {"effective_coordination_number": 5.17, "oxygen_bond_angstrom": 2.096, "share_of_its_oxygens_on_Si": 0.42, "share_of_its_oxygens_on_Hf": 0.55}}, "Si_O_Si_bridges": 39, "oxygens_on_one_Si": 17, "O_O_bonds": 0}, "structure_from_the_learned_potentials": {"cell_angstrom": [10.5, 10.5, 29.0], "elements": "O Si Si O O Si Si O O Si O O Si O O O O O Si O O O O O O O O O Si O O Si O O O Si Si O O O Si O O O Si O O Si O O Si Si Si O Si O O O O Si O O Si Si Si O Si Si O O O O O O Hf O Hf Hf O O O O Hf Hf O Hf O O O O O O Hf Hf O O Hf Hf O O Hf O O Hf Hf O O O O Hf Hf O O Hf O O Hf O O O O O Hf O O Hf O Hf O Hf O O O O Hf O O O Hf O O O O Hf O Sc O Sc O Sc O O O O Sc O O O O O O Sc Sc Sc O O Sc O Sc Sc O Sc Sc O", "tags": "011101000001011010001111010101010000000011110111101000111001010111011001112211222121221112221211221122122221111211211122121212111222221211221121111111111111111111111111111111", "positions_angstrom": [[0.079, 10.281, 7.447], [5.479, 2.525, 13.55], [6.787, 5.14, 12.788], [1.106, 3.825, 9.65], [1.404, 2.57, 7.244], [6.728, 3.796, 8.711], [5.028, 10.358, 6.812], [2.867, 2.865, 5.134], [10.083, 4.404, 7.467], [9.795, 4.608, 5.856], [2.537, 8.238, 8.216], [5.486, 1.193, 12.61], [1.362, 2.436, 5.622], [8.822, 9.0, 14.314], [6.253, 10.182, 10.74], [9.0, 10.304, 5.288], [6.431, 5.665, 11.318], [5.268, 10.115, 8.391], [1.043, 3.939, 8.043], [8.203, 4.44, 5.505], [8.067, 9.409, 8.958], [6.071, 5.847, 14.077], [10.26, 4.734, 11.637], [0.81, 8.997, 9.883], [4.459, 1.349, 6.508], [9.322, 0.746, 16.06], [0.972, 0.906, 5.232], [5.892, 7.793, 9.624], [0.024, 10.211, 5.81], [0.379, 4.924, 14.222], [4.045, 9.175, 6.279], [1.807, 0.312, 13.608], [6.815, 3.069, 7.288], [0.403, 8.743, 5.289], [2.076, 5.134, 7.649], [9.358, 0.05, 8.5], [3.682, 5.298, 7.871], [0.218, 3.483, 5.095], [10.279, 6.094, 5.406], [7.656, 1.917, 5.169], [5.361, 6.345, 10.248], [2.077, 7.587, 12.744], [7.075, 8.445, 12.61], [2.335, 5.041, 11.795], [0.621, 7.326, 6.029], [4.098, 5.548, 9.438], [1.078, 0.223, 12.084], [6.436, 9.318, 9.354], [3.289, 10.089, 13.456], [2.228, 7.192, 5.818], [0.16, 9.983, 10.982], [4.264, 2.882, 5.98], [7.805, 0.562, 6.034], [8.265, 0.832, 7.579], [9.723, 4.512, 13.17], [6.964, 2.761, 9.859], [8.353, 5.46, 13.207], [6.435, 10.212, 6.029], [4.238, 3.925, 7.237], [3.07, 6.361, 12.487], [4.31, 6.599, 7.117], [1.082, 6.444, 9.913], [3.308, 7.849, 6.827], [1.071, 5.048, 10.751], [1.149, 7.739, 8.925], [9.889, 0.579, 9.945], [7.058, 3.302, 5.717], [8.379, 9.375, 12.803], [4.322, 6.892, 11.562], [5.545, 3.432, 5.1], [0.199, 7.421, 7.613], [6.468, 5.309, 8.862], [9.651, 7.4, 20.258], [8.108, 0.512, 12.808], [4.106, 3.86, 22.379], [0.224, 3.863, 23.853], [5.744, 9.135, 19.831], [2.968, 7.404, 18.567], [5.521, 5.615, 21.896], [2.992, 5.61, 22.091], [2.666, 0.358, 23.902], [6.898, 0.366, 19.872], [6.769, 2.109, 23.479], [0.365, 5.724, 19.772], [8.243, 5.61, 22.091], [6.77, 9.108, 23.48], [1.589, 0.37, 20.018], [9.477, 9.103, 18.039], [5.782, 9.149, 14.596], [7.915, 7.358, 23.903], [5.475, 3.863, 23.851], [5.519, 2.113, 21.894], [0.569, 2.096, 19.799], [1.521, 9.107, 23.481], [6.378, 2.165, 14.886], [9.596, 3.926, 20.165], [1.52, 5.609, 23.482], [4.107, 7.36, 22.38], [6.798, 7.393, 19.633], [9.458, 5.746, 18.232], [1.52, 2.109, 23.479], [0.224, 0.362, 23.853], [4.372, 0.378, 20.219], [9.358, 3.86, 22.379], [9.356, 7.361, 22.38], [0.224, 7.364, 23.855], [0.27, 2.114, 21.896], [9.582, 2.037, 18.381], [9.535, 0.243, 20.153], [7.857, 7.19, 17.85], [5.62, 5.526, 19.734], [2.993, 9.109, 22.091], [6.948, 5.345, 18.031], [5.193, 9.111, 16.501], [7.916, 0.358, 23.902], [1.638, 7.365, 20.058], [8.364, 3.875, 18.447], [4.405, 3.918, 20.296], [2.665, 7.356, 23.904], [2.992, 2.111, 22.09], [9.337, 3.77, 16.532], [8.242, 9.11, 22.091], [2.814, 3.968, 17.986], [2.666, 3.859, 23.905], [1.784, 9.108, 18.16], [9.356, 0.36, 22.378], [6.939, 2.108, 17.909], [5.65, 2.174, 19.817], [4.191, 2.335, 18.385], [4.105, 0.36, 22.378], [5.474, 0.364, 23.852], [0.271, 5.614, 21.897], [8.242, 2.111, 22.089], [5.474, 7.363, 23.855], [0.394, 9.082, 19.724], [0.271, 9.113, 21.895], [1.086, 9.778, 14.679], [3.684, 7.685, 16.206], [6.771, 5.609, 23.481], [5.521, 9.113, 21.896], [4.328, 7.309, 20.243], [4.383, 0.437, 16.579], [7.916, 3.859, 23.904], [8.327, 0.346, 18.434], [6.266, 7.224, 16.394], [0.076, 5.574, 16.312], [1.569, 3.924, 16.297], [6.993, 1.423, 11.302], [3.343, 5.851, 14.076], [0.19, 2.277, 16.541], [8.812, 7.14, 16.039], [4.324, 9.021, 18.408], [6.507, 3.506, 12.696], [4.207, 3.967, 16.258], [5.255, 2.215, 16.646], [4.043, 3.098, 13.731], [1.621, 1.819, 14.235], [6.9, 3.784, 19.949], [6.888, 9.347, 17.755], [9.249, 2.999, 13.502], [1.604, 3.878, 19.676], [4.722, 5.871, 15.741], [7.316, 7.512, 14.604], [2.278, 8.072, 14.65], [1.672, 1.93, 17.936], [9.525, 9.103, 11.714], [2.318, 3.797, 14.39], [1.594, 5.839, 17.992], [8.361, 1.638, 14.541], [10.082, 8.946, 15.92], [4.168, 5.662, 18.217], [5.187, 9.641, 12.77], [3.023, 0.343, 18.547], [0.839, 7.386, 15.756]]}, "structure_after_r2SCAN": {"cell_angstrom": [10.5, 10.5, 29.0], "elements": "O Si Si O O Si Si O O Si O O Si O O O O O Si O O O O O O O O O Si O O Si O O O Si Si O O O Si O O O Si O O Si O O Si Si Si O Si O O O O Si O O Si Si Si O Si Si O O O O O O Hf O Hf Hf O O O O Hf Hf O Hf O O O O O O Hf Hf O O Hf Hf O O Hf O O Hf Hf O O O O Hf Hf O O Hf O O Hf O O O O O Hf O O Hf O Hf O Hf O O O O Hf O O O Hf O O O O Hf O Sc O Sc O Sc O O O O Sc O O O O O O Sc Sc Sc O O Sc O Sc Sc O Sc Sc O", "tags": "011101000001011010001111010101010000000011110111101000111001010111011001112211222121221112221211221122122221111211211122121212111222221211221121111111111111111111111111111111", "positions_angstrom": [[0.079, 10.281, 7.447], [5.316, 2.57, 13.262], [6.733, 5.152, 12.692], [1.126, 3.821, 9.636], [1.404, 2.57, 7.244], [6.846, 3.886, 8.667], [5.028, 10.358, 6.812], [2.867, 2.865, 5.134], [10.083, 4.404, 7.467], [9.795, 4.608, 5.856], [2.537, 8.238, 8.216], [5.325, 1.269, 12.292], [1.362, 2.436, 5.622], [8.649, 9.131, 14.199], [6.295, 10.217, 10.645], [9.0, 10.304, 5.288], [6.383, 5.685, 11.228], [5.268, 10.115, 8.391], [1.043, 3.939, 8.043], [8.203, 4.44, 5.505], [8.106, 9.381, 8.913], [5.996, 5.862, 13.956], [10.173, 4.771, 11.474], [0.781, 9.063, 9.839], [4.459, 1.349, 6.508], [9.103, 0.867, 15.853], [0.972, 0.906, 5.232], [5.9, 7.815, 9.542], [0.024, 10.211, 5.81], [0.323, 5.017, 14.003], [4.045, 9.175, 6.279], [1.738, 0.475, 13.508], [6.815, 3.069, 7.288], [0.403, 8.743, 5.289], [2.076, 5.134, 7.649], [9.358, 0.05, 8.5], [3.682, 5.298, 7.871], [0.218, 3.483, 5.095], [10.279, 6.094, 5.406], [7.656, 1.917, 5.169], [5.347, 6.396, 10.18], [2.013, 7.706, 12.48], [7.033, 8.479, 12.42], [2.295, 5.109, 11.713], [0.621, 7.326, 6.029], [4.105, 5.54, 9.425], [1.053, 0.4, 11.974], [6.472, 9.319, 9.3], [3.191, 10.204, 13.336], [2.228, 7.192, 5.818], [0.148, 10.072, 10.939], [4.264, 2.882, 5.98], [7.805, 0.562, 6.034], [8.265, 0.832, 7.579], [9.662, 4.532, 13.004], [7.225, 2.9, 9.816], [8.292, 5.455, 13.08], [6.435, 10.212, 6.029], [4.238, 3.925, 7.237], [3.012, 6.47, 12.331], [4.31, 6.599, 7.117], [1.052, 6.48, 9.869], [3.308, 7.849, 6.827], [1.033, 5.08, 10.685], [1.132, 7.784, 8.915], [9.853, 0.648, 9.915], [7.058, 3.302, 5.717], [8.287, 9.46, 12.668], [4.3, 6.994, 11.454], [5.545, 3.432, 5.1], [0.199, 7.421, 7.613], [6.482, 5.38, 8.752], [9.303, 7.557, 19.828], [7.996, 0.591, 12.666], [3.78, 4.044, 21.991], [-0.102, 4.047, 23.466], [5.495, 9.371, 19.468], [2.703, 7.59, 18.212], [5.196, 5.799, 21.509], [2.666, 5.794, 21.703], [2.34, 0.543, 23.514], [6.642, 0.596, 19.535], [6.444, 2.293, 23.092], [0.12, 5.879, 19.426], [7.917, 5.794, 21.704], [6.445, 9.292, 23.092], [1.322, 0.502, 19.677], [9.208, 9.251, 17.726], [5.66, 9.282, 14.316], [7.589, 7.542, 23.516], [5.149, 4.047, 23.464], [5.193, 2.297, 21.506], [0.293, 2.23, 19.45], [1.195, 9.292, 23.093], [6.141, 2.148, 14.621], [9.296, 4.098, 19.813], [1.195, 5.793, 23.094], [3.782, 7.544, 21.993], [6.488, 7.592, 19.291], [9.267, 5.843, 17.883], [1.195, 2.293, 23.092], [-0.101, 0.547, 23.465], [4.097, 0.561, 19.847], [9.032, 4.044, 21.992], [9.031, 7.546, 21.992], [-0.102, 7.548, 23.468], [-0.056, 2.298, 21.508], [9.352, 2.234, 18.028], [9.264, 0.442, 19.778], [7.732, 7.365, 17.644], [5.365, 5.72, 19.363], [2.667, 9.293, 21.704], [6.746, 5.536, 17.709], [4.988, 9.289, 16.193], [7.59, 0.543, 23.514], [1.333, 7.578, 19.705], [8.115, 4.028, 18.081], [4.06, 4.144, 19.859], [2.34, 7.541, 23.516], [2.666, 2.296, 21.703], [9.072, 3.888, 16.146], [7.916, 9.294, 21.704], [2.61, 4.126, 17.78], [2.341, 4.043, 23.517], [1.494, 9.274, 17.762], [9.03, 0.545, 21.991], [6.699, 2.286, 17.542], [5.41, 2.346, 19.453], [3.958, 2.481, 18.037], [3.78, 0.545, 21.991], [5.148, 0.548, 23.464], [-0.054, 5.798, 21.509], [7.917, 2.295, 21.702], [5.148, 7.547, 23.467], [0.122, 9.256, 19.364], [-0.055, 9.297, 21.508], [0.95, 9.928, 14.507], [3.5, 7.86, 15.928], [6.445, 5.793, 23.093], [5.195, 9.297, 21.509], [4.007, 7.448, 19.86], [4.105, 0.584, 16.246], [7.591, 4.043, 23.516], [8.084, 0.555, 18.052], [6.09, 7.436, 16.173], [-0.126, 5.704, 16.007], [1.329, 4.093, 16.117], [6.98, 1.496, 11.163], [3.25, 6.021, 13.923], [0.034, 2.444, 16.192], [8.642, 7.243, 15.818], [4.065, 9.21, 18.076], [6.475, 3.515, 12.545], [3.888, 4.072, 15.882], [4.97, 2.346, 16.298], [3.914, 3.226, 13.371], [1.551, 1.957, 14.188], [6.605, 3.964, 19.594], [6.633, 9.6, 17.454], [9.246, 3.006, 13.328], [1.304, 4.03, 19.362], [4.581, 6.037, 15.61], [7.172, 7.616, 14.418], [2.124, 8.206, 14.393], [1.448, 2.068, 17.636], [9.533, 9.195, 11.693], [2.313, 3.968, 14.287], [1.406, 6.002, 17.727], [8.167, 1.78, 14.372], [9.962, 9.077, 15.724], [3.991, 5.855, 17.767], [5.061, 9.712, 12.518], [2.764, 0.498, 18.191], [0.674, 7.493, 15.47]]}, "run_times": ["melt and quench of 2 cells with the learned potential PET-MAD, 64 runs (174 atoms): 2,165 to 7,647 s each on 4 vCPUs (AMD EPYC, Intel Xeon).", "r²SCAN relaxation, 128 runs (174 atoms): 92 to 1,336 s each on 16 vCPUs (AMD EPYC, Intel Xeon).", "HSE06 single point, 4 runs (174 atoms): 486 to 856 s each on 16 vCPUs (AMD EPYC, Intel Xeon)."]}